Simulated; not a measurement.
{"formula": "Na2SrNpBr8", "space_group": "P2/m", "property": "magnetic ground state among collinear orders", "method": {"name": "r²SCAN+U (U = 1 eV on Np)", "program": "dft", "known_error": "Our tests don't give its error for the magnetic order of a compound of Np or Pu, and it can choose the wrong order, or give one to a crystal that really has none."}, "notes": ["The moments are spins alone, and a site's is that within a sphere whose radius is about 0.4 of its atom's shortest bond.", "A label such as Br2 counts that element's sites, in the structure's order.", "The values with spin–orbit coupling rest on a further run, with no atom moved and the spins started along c. All the others leave it out. A small change in an actinide's spin doesn't show that the coupling matters little.", "The moments on neptunium are the spins alone, without the orbital moment, which opposes the spin and is usually as large or larger. The real moments on neptunium, and their order, may be quite different, or they may vanish."], "caution": "Some of these results are doubtful; see the notes after them.", "values": {"magnetic_order": "antiferromagnetic", "kind_of_order_is_decided_in_this_method": false, "net_moment_μB_per_formula_unit": 0.0, "site_moments_μB": {"Np": [2.99, -2.99], "Br2": [0.03, -0.03]}, "with_spin_orbit": {"sizes_of_spin_moments_μB": {"Np": 2.84}}, "without_it_on_the_same_k_points": {"sizes_of_spin_moments_μB": {"Np": 2.99}}, "list_of_orders": [{"order": "the ground state's order (spins opposed in all of the Np–Np pairs at 6.70 Å, none at 7.01 Å and all at 8.94 Å)", "energy_meV_per_magnetic_atom": -1.4}, {"order": "spins opposed in none of the Np–Np pairs at 6.70 Å, all at 7.01 Å and all at 8.94 Å", "energy_meV_per_magnetic_atom": -1.4}, {"order": "spins opposed in all of the Np–Np pairs at 6.70 Å, none at 7.01 Å and none at 8.94 Å", "energy_meV_per_magnetic_atom": -1.4}, {"order": "spins opposed in all of the Np–Np pairs at 6.70 Å, all at 7.01 Å and all at 8.94 Å", "energy_meV_per_magnetic_atom": -1.2}, {"order": "parallel spins", "energy_meV_per_magnetic_atom": 0}]}, "structure": {"cell": {"a": 6.699, "b": 8.937, "c": 7.008, "beta": 92.19}, "sites": [["Na", "2i", 0, 0.2393, 0], ["Sr", "1g", 0.5, 0, 0.5], ["Np", "1h", 0.5, 0.5, 0.5], ["Br", "2m", 0.2301, 0, 0.1614], ["Br", "2n", 0.2473, 0.5, 0.1785], ["Br", "4o", 0.2689, 0.2756, 0.6574]], "relaxed_in": "r²SCAN+U (U = 1 eV on Np)", "starting_structure": "a calculated one from the Alexandria database"}, "ground_state": {"method": "r²SCAN+U", "program": "dft", "energy_above_hull_meV_per_atom": 36}, "notes_on_the_results": {"notes": ["By their coarse meshes of k-points, the list's energies can be several meV off.", "The magnetic order is undecided, since the lowest states are too close to rank with confidence. One of them has a net moment of 3.0 μB per formula unit, and the values are for another. Spins are opposed in all of the Np–Np pairs at 6.70 Å and in none at 7.01 Å. The spins form alternating (110) layers, 5.4 Å apart. With its spins parallel, the net moment is 3.00 μB per formula unit, which counts the spin outside the spheres too.", "This is the lowest state found from nine collinear starts. The list's distances and energies, per Np, are from rougher runs with fewer k-points, on the structure relaxed from parallel spins. With the full k-points, and relaxed only where that promised a gain, this state lies 0.3 meV per Np below parallel spins. Relaxing this order promised next to no gain, so its structure is the one to which the parallel start relaxed. The list leaves out further states, from −1.2 up.", "The electrons with a U may settle in several states, and this is the lowest that a search found in this cell."]}}